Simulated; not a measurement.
{"series": "on bare cubic TaN(100), distorted: TiCl₄ loses one Cl after another, the first as it arrives from the gas", "what_changes": "the number of ligands already lost", "about": "These values are gathered from the members' own records, and the series may have further members that aren't given here. A pair of members is compared in the methods that have both. The methods disagree on it if two put it in opposite orders, each by more than any stated margin, and it's otherwise too close to tell if one is within that margin. Signs are counted likewise. A percentage is null where the mean size is within the margin. Agreement between methods doesn't show that they're right.", "quantities": [{"quantity": "the barrier from the lowest earlier minimum on the surface to the saddle, in eV", "methods_and_checks": [{"for": ["0"], "about": "Plane-wave PAW DFT on slabs in the DFT code, with no zero-point terms. A learned potential proposed the structures, r²SCAN+rVV10 converged them, and any other method is a single point on those. This sort of step missed our check against measurements. Against 10 barriers from the gas to the dissociation of H₂, CH₄ and NH₃ on elemental metals, derived from experiments, r²SCAN+rVV10 was off by 0.34 eV on average (55% of their mean size), and too low in 9. Of 24 differences over 0.3 eV between those cases, r²SCAN+rVV10 had the right sign in 24, and was off by 0.26 eV (35%) on average. Most of the references are for a rigid face, where ours relaxes. That of H₂ on Ru is on the way in from the gas, where ours is a later saddle. No precursor was checked. RPBE has no dispersion term, so can put a state that dispersion binds, as it does a large adsorbed molecule, far too high. The methods' agreement is therefore also counted without it."}, {"for": ["1"], "about": "Plane-wave PAW DFT on slabs in the DFT code, with no zero-point terms. A learned potential proposed the structures, r²SCAN+rVV10 converged them, and any other method is a single point on those. This sort of step hasn't been checked against measurements. Where 17 of our saddles' energies from the gas were set against experiments, mostly for small molecules on silicon and metals, r²SCAN+rVV10 was off by 0.38 eV on average (70% of their mean size), and too low in 16. On the same structures the error was 0.30 eV (55%) in rev-vdW-DF2, 0.28 eV (51%) in RPBE. RPBE has no dispersion term, so can put a state that dispersion binds, as it does a large adsorbed molecule, far too high. The methods' agreement is therefore also counted without it."}], "members": [{"member": "0", "note": "Its own record lists a doubt. Its saddle is very loose, or another motion's. The program warned of one of its states in rev-vdW-DF2 and RPBE.", "r²SCAN+rVV10": 0.97, "rev-vdW-DF2": 0.97, "RPBE": 0.93}, {"member": "1", "note": "Its own record lists a doubt. The program warned of one of its states in rev-vdW-DF2 and RPBE.", "r²SCAN+rVV10": 0.5, "rev-vdW-DF2": 0.47, "RPBE": 0.48}], "agreement": {"margin": 0.03, "all methods but RPBE": {"on_each_member's_sign": {"agree": 2, "disagree": 0}, "on_each_pair's_order": {"agree": 1, "disagree": 0}}, "all methods": {"on_each_member's_sign": {"agree": 2, "disagree": 0}, "on_each_pair's_order": {"agree": 1, "disagree": 0}}, "rev-vdW-DF2 against r²SCAN+rVV10": {"on_each_member's_sign": {"agree": 2, "disagree": 0}, "on_each_pair's_order": {"agree": 1, "disagree": 0}, "mean_difference": -0.015, "mean_absolute_difference_as_percent_of_the_mean_size": 2.0, "mean_absolute_difference_in_changes_between_members_as_percent_of_their_mean_size": 6.4}, "RPBE against r²SCAN+rVV10": {"on_each_member's_sign": {"agree": 2, "disagree": 0}, "on_each_pair's_order": {"agree": 1, "disagree": 0}, "mean_difference": -0.03, "mean_absolute_difference_as_percent_of_the_mean_size": 4.1, "mean_absolute_difference_in_changes_between_members_as_percent_of_their_mean_size": 4.3}}}, {"quantity": "the largest rise on the whole way from the reactants to the products, any desorption included, in eV", "methods_and_checks": [{"for": ["0"], "about": "Plane-wave PAW DFT on slabs in the DFT code, with no zero-point terms. A learned potential proposed the structures, r²SCAN+rVV10 converged them, and any other method is a single point on those. This sort of step missed our check against measurements. Against 10 barriers from the gas to the dissociation of H₂, CH₄ and NH₃ on elemental metals, derived from experiments, r²SCAN+rVV10 was off by 0.34 eV on average (55% of their mean size), and too low in 9. Of 24 differences over 0.3 eV between those cases, r²SCAN+rVV10 had the right sign in 24, and was off by 0.26 eV (35%) on average. Most of the references are for a rigid face, where ours relaxes. That of H₂ on Ru is on the way in from the gas, where ours is a later saddle. No precursor was checked. RPBE has no dispersion term, so can put a state that dispersion binds, as it does a large adsorbed molecule, far too high. The methods' agreement is therefore also counted without it."}, {"for": ["1"], "about": "Plane-wave PAW DFT on slabs in the DFT code, with no zero-point terms. A learned potential proposed the structures, r²SCAN+rVV10 converged them, and any other method is a single point on those. This sort of step hasn't been checked against measurements. Where 17 of our saddles' energies from the gas were set against experiments, mostly for small molecules on silicon and metals, r²SCAN+rVV10 was off by 0.38 eV on average (70% of their mean size), and too low in 16. On the same structures the error was 0.30 eV (55%) in rev-vdW-DF2, 0.28 eV (51%) in RPBE. RPBE has no dispersion term, so can put a state that dispersion binds, as it does a large adsorbed molecule, far too high. The methods' agreement is therefore also counted without it."}], "members": [{"member": "0", "note": "Its own record lists a doubt. Its saddle is very loose, or another motion's. The program warned of one of its states in rev-vdW-DF2 and RPBE.", "r²SCAN+rVV10": 0.97, "rev-vdW-DF2": 0.97, "RPBE": 0.93}, {"member": "1", "note": "Its own record lists a doubt. The program warned of one of its states in rev-vdW-DF2 and RPBE.", "r²SCAN+rVV10": 0.5, "rev-vdW-DF2": 0.47, "RPBE": 0.48}], "agreement": {"margin": 0.03, "all methods but RPBE": {"on_each_member's_sign": {"agree": 2, "disagree": 0}, "on_each_pair's_order": {"agree": 1, "disagree": 0}}, "all methods": {"on_each_member's_sign": {"agree": 2, "disagree": 0}, "on_each_pair's_order": {"agree": 1, "disagree": 0}}, "rev-vdW-DF2 against r²SCAN+rVV10": {"on_each_member's_sign": {"agree": 2, "disagree": 0}, "on_each_pair's_order": {"agree": 1, "disagree": 0}, "mean_difference": -0.015, "mean_absolute_difference_as_percent_of_the_mean_size": 2.0, "mean_absolute_difference_in_changes_between_members_as_percent_of_their_mean_size": 6.4}, "RPBE against r²SCAN+rVV10": {"on_each_member's_sign": {"agree": 2, "disagree": 0}, "on_each_pair's_order": {"agree": 1, "disagree": 0}, "mean_difference": -0.03, "mean_absolute_difference_as_percent_of_the_mean_size": 4.1, "mean_absolute_difference_in_changes_between_members_as_percent_of_their_mean_size": 4.3}}}, {"quantity": "the reaction energy, in eV", "methods_and_checks": [{"for": ["0"], "about": "Plane-wave PAW DFT on slabs in the DFT code, with no zero-point terms. A learned potential proposed the structures, r²SCAN+rVV10 converged them, and any other method is a single point on those. This sort of step missed our check against measurements. Against 10 barriers from the gas to the dissociation of H₂, CH₄ and NH₃ on elemental metals, derived from experiments, r²SCAN+rVV10 was off by 0.34 eV on average (55% of their mean size), and too low in 9. Of 24 differences over 0.3 eV between those cases, r²SCAN+rVV10 had the right sign in 24, and was off by 0.26 eV (35%) on average. Most of the references are for a rigid face, where ours relaxes. That of H₂ on Ru is on the way in from the gas, where ours is a later saddle. No precursor was checked. RPBE has no dispersion term, so can put a state that dispersion binds, as it does a large adsorbed molecule, far too high. The methods' agreement is therefore also counted without it."}, {"for": ["1"], "about": "Plane-wave PAW DFT on slabs in the DFT code, with no zero-point terms. A learned potential proposed the structures, r²SCAN+rVV10 converged them, and any other method is a single point on those. This sort of step hasn't been checked against measurements. Where 17 of our saddles' energies from the gas were set against experiments, mostly for small molecules on silicon and metals, r²SCAN+rVV10 was off by 0.38 eV on average (70% of their mean size), and too low in 16. On the same structures the error was 0.30 eV (55%) in rev-vdW-DF2, 0.28 eV (51%) in RPBE. RPBE has no dispersion term, so can put a state that dispersion binds, as it does a large adsorbed molecule, far too high. The methods' agreement is therefore also counted without it."}], "members": [{"member": "0", "note": "Its own record lists a doubt. The program warned of one of its states in rev-vdW-DF2 and RPBE.", "r²SCAN+rVV10": -4.5, "rev-vdW-DF2": -3.87, "RPBE": -2.06}, {"member": "1", "note": "Its own record lists a doubt. The program warned of one of its states in rev-vdW-DF2 and RPBE.", "r²SCAN+rVV10": 0.29, "rev-vdW-DF2": 0.28, "RPBE": 0.28}], "agreement": {"margin": 0.03, "all methods but RPBE": {"on_each_member's_sign": {"agree": 2, "disagree": 0}, "on_each_pair's_order": {"agree": 1, "disagree": 0}}, "all methods": {"on_each_member's_sign": {"agree": 2, "disagree": 0}, "on_each_pair's_order": {"agree": 1, "disagree": 0}}, "rev-vdW-DF2 against r²SCAN+rVV10": {"on_each_member's_sign": {"agree": 2, "disagree": 0}, "on_each_pair's_order": {"agree": 1, "disagree": 0}, "mean_difference": 0.31, "mean_absolute_difference_as_percent_of_the_mean_size": 13.4, "mean_absolute_difference_in_changes_between_members_as_percent_of_their_mean_size": 13.4}, "RPBE against r²SCAN+rVV10": {"on_each_member's_sign": {"agree": 2, "disagree": 0}, "on_each_pair's_order": {"agree": 1, "disagree": 0}, "mean_difference": 1.22, "mean_absolute_difference_as_percent_of_the_mean_size": 51.1, "mean_absolute_difference_in_changes_between_members_as_percent_of_their_mean_size": 51.1}}}]}